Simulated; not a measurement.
{"series": "Mg in silicides, on a non-metal's site", "what_changes": "the host", "about": "These values are gathered from the members' own records, and the series may have further members that aren't given here. A pair of members is compared in the methods that have both. The methods disagree on it if two put it in opposite orders, each by more than any stated margin, and it's otherwise too close to tell if one is within that margin. Signs are counted likewise. A percentage is null where the mean size is within the margin. Agreement between methods doesn't show that they're right.", "quantities": [{"quantity": "the solution energy from the guest's element, with the replaced atom going to its own pure element, in eV", "methods_and_checks": [{"for": ["C49 TiSi₂ (Si site)", "TiSi (Si site)", "TiSi₂ (Si site)", "Ti₅Si₃ (Si site)", "CoSi₂ (Si site)", "NiSi (Si site)", "NiSi₂ (Si site)", "Ni₂Si (Si site)", "Ni₃Si (Si site)", "ZrSi₂ (Si site)", "NbSi₂ (Si site)", "MoSi₂ (Si site)", "RhSi (Si site)", "Pd₂Si (Si site)", "TaSi₂ (Si site)", "WSi₂ (Si site)", "IrSi (Si site)"], "about": "Calculated in the DFT code at 0 K, at r²SCAN's structures, which began from a learned potential's search. The other methods are single points. These solution energies haven't been checked against measurements."}, {"for": ["VSi₂ (Si site)", "CoSi (Si site)"], "about": "The other methods are single points. These solution energies haven't been checked against measurements."}], "members": [{"member": "C49 TiSi₂ (Si site)", "r²SCAN": 0.73, "PBEsol": 0.99, "RPBE": 0.73, "optB86b-vdW": 0.74}, {"member": "TiSi (Si site)", "r²SCAN": 2.72, "PBEsol": 2.84, "RPBE": 2.54, "optB86b-vdW": 2.62}, {"member": "TiSi₂ (Si site)", "PBEsol": 1.9, "RPBE": 1.55, "optB86b-vdW": 1.56}, {"member": "Ti₅Si₃ (Si site)", "r²SCAN": 3.62, "PBEsol": 3.74, "RPBE": 3.4, "optB86b-vdW": 3.52}, {"member": "VSi₂ (Si site)"}, {"member": "CoSi (Si site)"}, {"member": "CoSi₂ (Si site)", "r²SCAN": 1.61, "PBEsol": 1.69, "RPBE": 1.36, "optB86b-vdW": 1.3}, {"member": "NiSi (Si site)", "r²SCAN": 0.55, "PBEsol": 0.84, "RPBE": 0.5, "optB86b-vdW": 0.5}, {"member": "NiSi₂ (Si site)", "r²SCAN": -0.57, "PBEsol": -0.19, "RPBE": -0.3, "optB86b-vdW": -0.44}, {"member": "Ni₂Si (Si site)", "r²SCAN": 1.15, "PBEsol": 1.35, "RPBE": 1.0, "optB86b-vdW": 1.0}, {"member": "Ni₃Si (Si site)", "r²SCAN": 1.65, "PBEsol": 1.93, "RPBE": 1.48, "optB86b-vdW": 1.53}, {"member": "ZrSi₂ (Si site)", "r²SCAN": 0.57, "PBEsol": 0.77, "RPBE": 0.61, "optB86b-vdW": 0.61}, {"member": "NbSi₂ (Si site)", "r²SCAN": 1.37, "PBEsol": 1.64, "RPBE": 1.38, "optB86b-vdW": 1.33}, {"member": "MoSi₂ (Si site)", "note": "Its own record lists a doubt.", "r²SCAN": 1.26, "PBEsol": 1.52, "RPBE": 1.26, "optB86b-vdW": 1.18}, {"member": "RhSi (Si site)", "r²SCAN": 1.45, "PBEsol": 1.61, "RPBE": 1.37, "optB86b-vdW": 1.35}, {"member": "Pd₂Si (Si site)", "r²SCAN": 0.19, "PBEsol": 0.59, "RPBE": 0.12, "optB86b-vdW": 0.24}, {"member": "TaSi₂ (Si site)", "r²SCAN": 1.25, "PBEsol": 1.5, "RPBE": 1.22, "optB86b-vdW": 1.19}, {"member": "WSi₂ (Si site)", "note": "Its own record lists a doubt.", "r²SCAN": 1.17, "PBEsol": 1.44, "RPBE": 1.17, "optB86b-vdW": 1.09}, {"member": "IrSi (Si site)", "r²SCAN": 1.53, "PBEsol": 1.68, "RPBE": 1.49, "optB86b-vdW": 1.44}]}, {"quantity": "the migration barrier of the guest and a vacancy as a pair, along the easiest direction, in eV", "methods_and_checks": [{"for": ["C49 TiSi₂ (Si site)", "TiSi (Si site)", "TiSi₂ (Si site)", "CoSi₂ (Si site)", "NiSi (Si site)", "NiSi₂ (Si site)", "ZrSi₂ (Si site)", "NbSi₂ (Si site)", "MoSi₂ (Si site)", "RhSi (Si site)", "TaSi₂ (Si site)", "WSi₂ (Si site)", "IrSi (Si site)"], "about": "Calculated in the DFT code at 0 K, at r²SCAN's structures, which began from a learned potential's search. The other methods are single points. In compounds, activation energies were on average 51% off the measured ones, and 9 of 10 were too high. That misses our mark for the values."}, {"for": ["VSi₂ (Si site)", "CoSi (Si site)"], "about": "The other methods are single points. In compounds, activation energies were on average 51% off the measured ones, and 9 of 10 were too high. That misses our mark for the values."}], "members": [{"member": "C49 TiSi₂ (Si site)", "r²SCAN": 0.71, "PBEsol": 0.65, "RPBE": 0.63, "optB86b-vdW": 0.62}, {"member": "TiSi (Si site)", "note": "A host atom's hop limits the path, and atoms can take wrong sites well under its top. Cycles with two host atoms on wrong sites weren't tried, so the barrier is an upper bound. Its own record lists a doubt.", "r²SCAN": 2.94, "PBEsol": 2.89, "RPBE": 2.76, "optB86b-vdW": 2.8}, {"member": "TiSi₂ (Si site)", "r²SCAN": 1.11, "PBEsol": 1.15, "RPBE": 1.03, "optB86b-vdW": 1.03}, {"member": "VSi₂ (Si site)"}, {"member": "CoSi (Si site)"}, {"member": "CoSi₂ (Si site)", "note": "A host atom's hop limits the path, and atoms can take wrong sites well under its top. Cycles with two host atoms on wrong sites weren't tried, so the barrier is an upper bound. Its own record lists a doubt.", "r²SCAN": 2.01, "PBEsol": 1.93, "RPBE": 1.66, "optB86b-vdW": 1.65}, {"member": "NiSi (Si site)", "note": "A host atom's hop limits the path, and atoms can take wrong sites well under its top. Cycles with two host atoms on wrong sites weren't tried, so the barrier is an upper bound. Its own record lists a doubt.", "r²SCAN": 1.45, "PBEsol": 1.49, "RPBE": 1.33, "optB86b-vdW": 1.43}, {"member": "NiSi₂ (Si site)", "note": "A host atom's hop limits the path, and atoms can take wrong sites well under its top. Cycles with two host atoms on wrong sites weren't tried, so the barrier is an upper bound. Its own record lists a doubt.", "r²SCAN": 1.34, "PBEsol": 1.2, "RPBE": 1.15, "optB86b-vdW": 1.13}, {"member": "ZrSi₂ (Si site)", "r²SCAN": 1.21, "PBEsol": 1.06, "RPBE": 1.03, "optB86b-vdW": 1.02}, {"member": "NbSi₂ (Si site)", "r²SCAN": 0.98, "PBEsol": 0.95, "RPBE": 0.89, "optB86b-vdW": 0.87}, {"member": "MoSi₂ (Si site)", "note": "Its own record lists a doubt.", "r²SCAN": 0.75, "PBEsol": 0.75, "RPBE": 0.7, "optB86b-vdW": 0.67}, {"member": "RhSi (Si site)", "r²SCAN": 1.04, "PBEsol": 1.02, "RPBE": 0.98, "optB86b-vdW": 0.98}, {"member": "TaSi₂ (Si site)", "r²SCAN": 1.03, "PBEsol": 0.98, "RPBE": 0.91, "optB86b-vdW": 0.88}, {"member": "WSi₂ (Si site)", "note": "Its own record lists a doubt.", "r²SCAN": 0.77, "PBEsol": 0.77, "RPBE": 0.72, "optB86b-vdW": 0.69}, {"member": "IrSi (Si site)", "note": "A host atom's hop limits the path, and atoms can take wrong sites well under its top. Cycles with two host atoms on wrong sites weren't tried, so the barrier is an upper bound. Its own record lists a doubt.", "r²SCAN": 1.29, "PBEsol": 1.29, "RPBE": 1.22, "optB86b-vdW": 1.25}]}, {"quantity": "the activation energy at a fixed concentration of vacancies, in eV", "methods_and_checks": [{"for": ["C49 TiSi₂ (Si site)", "TiSi (Si site)", "TiSi₂ (Si site)", "CoSi₂ (Si site)", "NiSi (Si site)", "NiSi₂ (Si site)", "ZrSi₂ (Si site)", "NbSi₂ (Si site)", "MoSi₂ (Si site)", "RhSi (Si site)", "TaSi₂ (Si site)", "WSi₂ (Si site)", "IrSi (Si site)"], "about": "Calculated in the DFT code at 0 K, at r²SCAN's structures, which began from a learned potential's search. The other methods are single points. In compounds, activation energies were on average 51% off the measured ones, and 9 of 10 were too high. That misses our mark for the values."}, {"for": ["VSi₂ (Si site)", "CoSi (Si site)"], "about": "The other methods are single points. In compounds, activation energies were on average 51% off the measured ones, and 9 of 10 were too high. That misses our mark for the values."}], "members": [{"member": "C49 TiSi₂ (Si site)", "r²SCAN": 0.8, "PBEsol": 0.58, "RPBE": 0.65, "optB86b-vdW": 0.57}, {"member": "TiSi (Si site)", "note": "A host atom's hop limits the path, and atoms can take wrong sites well under its top. Cycles with two host atoms on wrong sites weren't tried, so the barrier is an upper bound. Its own record lists a doubt.", "r²SCAN": 2.9, "PBEsol": 2.83, "RPBE": 2.7, "optB86b-vdW": 2.74}, {"member": "TiSi₂ (Si site)", "r²SCAN": 0.66, "PBEsol": 0.66, "RPBE": 0.61, "optB86b-vdW": 0.59}, {"member": "VSi₂ (Si site)"}, {"member": "CoSi (Si site)"}, {"member": "CoSi₂ (Si site)", "note": "A host atom's hop limits the path, and atoms can take wrong sites well under its top. Cycles with two host atoms on wrong sites weren't tried, so the barrier is an upper bound. Its own record lists a doubt.", "PBEsol": 1.46, "RPBE": 1.38, "optB86b-vdW": 1.42}, {"member": "NiSi (Si site)", "note": "A host atom's hop limits the path, and atoms can take wrong sites well under its top. Cycles with two host atoms on wrong sites weren't tried, so the barrier is an upper bound. Its own record lists a doubt.", "r²SCAN": 1.46, "PBEsol": 1.45, "RPBE": 1.36, "optB86b-vdW": 1.44}, {"member": "NiSi₂ (Si site)", "note": "A host atom's hop limits the path, and atoms can take wrong sites well under its top. Cycles with two host atoms on wrong sites weren't tried, so the barrier is an upper bound. Its own record lists a doubt.", "r²SCAN": 1.49, "PBEsol": 1.37, "RPBE": 1.33, "optB86b-vdW": 1.31}, {"member": "ZrSi₂ (Si site)", "r²SCAN": 1.36, "PBEsol": 1.2, "RPBE": 1.16, "optB86b-vdW": 1.15}, {"member": "NbSi₂ (Si site)", "r²SCAN": 0.82, "PBEsol": 0.79, "RPBE": 0.74, "optB86b-vdW": 0.73}, {"member": "MoSi₂ (Si site)", "note": "Its own record lists a doubt.", "r²SCAN": 1.01, "PBEsol": 0.89, "RPBE": 0.85, "optB86b-vdW": 0.84}, {"member": "RhSi (Si site)", "r²SCAN": 0.76, "PBEsol": 0.8, "RPBE": 0.72, "optB86b-vdW": 0.75}, {"member": "TaSi₂ (Si site)", "r²SCAN": 0.95, "PBEsol": 0.89, "RPBE": 0.84, "optB86b-vdW": 0.81}, {"member": "WSi₂ (Si site)", "note": "Its own record lists a doubt.", "r²SCAN": 1.0, "PBEsol": 0.88, "RPBE": 0.83, "optB86b-vdW": 0.82}, {"member": "IrSi (Si site)", "note": "A host atom's hop limits the path, and atoms can take wrong sites well under its top. Cycles with two host atoms on wrong sites weren't tried, so the barrier is an upper bound. Its own record lists a doubt.", "r²SCAN": 0.97, "PBEsol": 1.04, "RPBE": 0.9, "optB86b-vdW": 0.96}]}, {"quantity": "the binding energy of the lowest pair of the guest and a vacancy, positive where they attract, in eV", "methods_and_checks": [{"for": ["C49 TiSi₂ (Si site)", "TiSi (Si site)", "TiSi₂ (Si site)", "CoSi₂ (Si site)", "NiSi (Si site)", "NiSi₂ (Si site)", "ZrSi₂ (Si site)", "NbSi₂ (Si site)", "MoSi₂ (Si site)", "RhSi (Si site)", "TaSi₂ (Si site)", "WSi₂ (Si site)", "IrSi (Si site)"], "about": "Calculated in the DFT code at 0 K, at r²SCAN's structures, which began from a learned potential's search. The other methods are single points. In compounds, activation energies were on average 51% off the measured ones, and 9 of 10 were too high. That misses our mark for the values."}, {"for": ["VSi₂ (Si site)", "CoSi (Si site)"], "about": "The other methods are single points. In compounds, activation energies were on average 51% off the measured ones, and 9 of 10 were too high. That misses our mark for the values."}], "members": [{"member": "C49 TiSi₂ (Si site)", "r²SCAN": -0.09, "PBEsol": 0.07, "RPBE": -0.02, "optB86b-vdW": 0.05}, {"member": "TiSi (Si site)", "note": "A host atom's hop limits the path, and atoms can take wrong sites well under its top. Cycles with two host atoms on wrong sites weren't tried, so the barrier is an upper bound. Its own record lists a doubt.", "r²SCAN": 0.05, "PBEsol": 0.06, "RPBE": 0.06, "optB86b-vdW": 0.06}, {"member": "TiSi₂ (Si site)", "r²SCAN": 0.45, "PBEsol": 0.48, "RPBE": 0.43, "optB86b-vdW": 0.43}, {"member": "VSi₂ (Si site)"}, {"member": "CoSi (Si site)"}, {"member": "CoSi₂ (Si site)", "note": "A host atom's hop limits the path, and atoms can take wrong sites well under its top. Cycles with two host atoms on wrong sites weren't tried, so the barrier is an upper bound. Its own record lists a doubt.", "PBEsol": 0.47, "RPBE": 0.28, "optB86b-vdW": 0.23}, {"member": "NiSi (Si site)", "note": "A host atom's hop limits the path, and atoms can take wrong sites well under its top. Cycles with two host atoms on wrong sites weren't tried, so the barrier is an upper bound. Its own record lists a doubt.", "r²SCAN": -0.01, "PBEsol": 0.04, "RPBE": -0.03, "optB86b-vdW": 0.0}, {"member": "NiSi₂ (Si site)", "note": "A host atom's hop limits the path, and atoms can take wrong sites well under its top. Cycles with two host atoms on wrong sites weren't tried, so the barrier is an upper bound. Its own record lists a doubt.", "r²SCAN": -0.15, "PBEsol": -0.17, "RPBE": -0.18, "optB86b-vdW": -0.19}, {"member": "ZrSi₂ (Si site)", "r²SCAN": -0.15, "PBEsol": -0.14, "RPBE": -0.13, "optB86b-vdW": -0.13}, {"member": "NbSi₂ (Si site)", "r²SCAN": 0.16, "PBEsol": 0.16, "RPBE": 0.15, "optB86b-vdW": 0.13}, {"member": "MoSi₂ (Si site)", "note": "Its own record lists a doubt.", "PBEsol": -0.14, "RPBE": -0.14, "optB86b-vdW": -0.17}, {"member": "RhSi (Si site)", "r²SCAN": 0.28, "PBEsol": 0.22, "RPBE": 0.26, "optB86b-vdW": 0.23}, {"member": "TaSi₂ (Si site)", "r²SCAN": 0.08, "PBEsol": 0.09, "RPBE": 0.07, "optB86b-vdW": 0.07}, {"member": "WSi₂ (Si site)", "note": "Its own record lists a doubt.", "r²SCAN": -0.23, "PBEsol": -0.1, "RPBE": -0.1, "optB86b-vdW": -0.13}, {"member": "IrSi (Si site)", "note": "A host atom's hop limits the path, and atoms can take wrong sites well under its top. Cycles with two host atoms on wrong sites weren't tried, so the barrier is an upper bound. Its own record lists a doubt.", "r²SCAN": 0.33, "RPBE": 0.32, "optB86b-vdW": 0.28}]}]}